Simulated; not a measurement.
{"formula": "C30H22N6", "space_group": "P-1", "property": "band gap", "method": {"name": "HSE06, without phonons or spin–orbit coupling, but for the values that name the coupling", "program": "dft", "known_error": ""}, "notes": ["Coordinates of k are in the reciprocal axes of the conventional cell."], "values": {"band_gap_eV": 1.63, "gap_type": "direct", "valence_top_at": "zone-boundary point k = (0, 0.5, −0.5)", "conduction_bottom_at": "zone-boundary point k = (0, 0.5, −0.5)", "least_direct_gap_eV": 1.63, "band_gap_with_spin_orbit_eV": 1.63}, "structure": {"cell": {"a": 7.739, "b": 7.963, "c": 10.61, "alpha": 112.68, "beta": 103.64, "gamma": 92.98}, "sites": [["C", "2i", 0.0066, 0.1425, 0.1289], ["C", "2i", 0.0368, 0.8299, 0.9953], ["C", "2i", 0.0448, 0.9711, 0.1276], ["C", "2i", 0.094, 0.767, 0.2561], ["C", "2i", 0.0964, 0.9432, 0.2588], ["C", "2i", 0.1619, 0.0938, 0.3889], ["C", "2i", 0.2539, 0.8242, 0.6101], ["C", "2i", 0.3254, 0.6768, 0.6271], ["C", "2i", 0.3332, 1.0026, 0.7063], ["C", "2i", 0.3274, 0.459, 0.0077], ["C", "2i", 0.3513, 0.4823, 0.8894], ["C", "2i", 0.4497, 0.4535, 0.2478], ["C", "2i", 0.4524, 0.1229, 0.167], ["C", "2i", 0.4818, 0.0285, 0.8193], ["C", "2i", 0.4756, 0.4766, 0.119], ["H", "2i", 0.0116, 0.2565, 0.2284], ["H", "2i", 0.068, 0.6963, 0.9892], ["H", "2i", 0.1368, 0.797, 0.5219], ["H", "2i", 0.193, 0.4277, 0.0144], ["H", "2i", 0.2338, 0.4666, 0.8037], ["H", "2i", 0.2711, 0.5337, 0.5572], ["H", "2i", 0.2801, 0.1193, 0.6923], ["H", "2i", 0.3071, 0.4305, 0.2409], ["H", "2i", 0.3369, 0.1135, 0.0825], ["H", "2i", 0.4514, 0.835, 0.104], ["H", "2i", 0.4828, 0.4253, 0.6554], ["N", "2i", 0.0873, 0.6177, 0.2517], ["N", "2i", 0.2162, 0.2253, 0.4957], ["N", "2i", 0.4705, 0.7056, 0.7367]], "relaxed_in": "r²SCAN+rVV10", "starting_structure": "a measured one from the Crystallography Open Database"}, "ground_state": {"method": "r²SCAN+rVV10", "program": "dft", "energy_above_hull_meV_per_atom": 263, "band_gap_eV": 0.99, "magnetic_order": "none"}, "notes_on_the_results": {"notes": ["The valence bands are as high at a point near k = (0.17, −0.29, 0.57), to within 0.01 eV.", "Spin–orbit coupling doesn't change the gap in r²SCAN on this structure, and so is taken not to change HSE06's."]}, "run_times": {"this_property": ["HSE06 single point with band energies (58 atoms, 18 k-points, bands at 9 k-points): 59 s on 32 vCPUs (Intel Xeon).", "r²SCAN single point, 2 runs (58 atoms): 7 s (18 k-points) and 24 s (72 k-points) on 16 vCPUs (Intel Xeon).", "r²SCAN single point with band energies, 2 runs (58 atoms, 48 k-points): 19 s (bands at 77 k-points) and 20 s (bands at 180 k-points) on 16 vCPUs (AMD EPYC).", "r²SCAN+SOC single point with band energies (58 atoms, 36 k-points, with a search for the band edges over many further k-points): 64 s on 16 vCPUs (AMD EPYC).", "Together these used 67 vCPU-minutes.", "Of these, the runs added for a study of the band edges with spin–orbit coupling (methods run: r²SCAN, r²SCAN+SOC) used 36 vCPU-minutes.", "A calculation may also rest on runs that weren't added for it."]}}